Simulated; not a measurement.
{"formula": "Y2CoAl4Ge2", "space_group": "I4/mmm", "property": "Bader charges", "method": {"name": "r²SCAN, with Bader's analysis of the density", "program": "our DFT code", "known_error": "In our tests on over 100 crystals, our DFT code's and VASP's mean charges of an element differed by 0.01 e in the median, and by about 0.3 e at most, in perchlorates, where our DFT code's match a calculation with all the electrons."}, "notes": ["A Bader charge is not an oxidation state: in a salt it's usually smaller, and in an alloy it also counts how the atoms share the space.", "Our own script averages the atoms' charges, and gives any maximum of the density on a bond between two like atoms of a non-metal or metalloid to those atoms.", "Electrons between the atoms, as in an electride, count as an atom's unless the density has a maximum there."], "structure": {"cell": {"a": 4.114, "c": 19.446}, "sites": [["Y", "4e", 0, 0, 0.1841], ["Co", "2a", 0, 0, 0], ["Al", "8g", 0, 0.5, 0.0653], ["Ge", "4e", 0, 0, 0.3374]], "relaxed_in": "r²SCAN", "starting_structure": "a calculated one, made by putting other elements into a structure from the Materials Project or the Crystallography Open Database and relaxing it with the learned potential PET-OMat"}, "values": {"mean_charges_e": {"Y": 1.54, "Co": -4.48, "Al": 1.44, "Ge": -2.19}, "mean_basin_volumes_Å3": {"Y": 16.3, "Co": 32.3, "Al": 9.3, "Ge": 31.1}}, "ground_state": {"method": "r²SCAN", "program": "our DFT code", "energy_above_hull_meV_per_atom": 0, "magnetic_order": "none"}, "run_times": {"this_property": ["Our DFT code, r²SCAN single point with Bader charges (9 atoms, 576 k-points): 19 s on 4 vCPUs (AMD EPYC)."]}}